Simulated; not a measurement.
{"formula": "Ca3Au8Bi", "space_group": "P3m1", "property": "Mössbauer parameters", "of": {"nucleus": "197Au"}, "method": {"name": "r²SCAN", "program": "dft", "known_error": "Those of linear gold(I) were 11 to 38% too small, and those of square-planar gold(III) up to 1.9 mm/s off, most of all where the measured one is near zero."}, "notes": ["Spin–orbit coupling is left out, which can move the gradients at and beside Au and Bi. In our tests it moved some heavy elements' by next to nothing, and Bi's in Bi₂Se₃ by over half."], "values": {"sites": {"Au1": {"isomer_shift_mm_per_s": null, "quadrupole_splitting_mm_per_s": -2.97, "Vzz_1e21_V_per_m2": -28.0, "asymmetry": 0, "Vzz_axis": "along c"}, "Au2": {"isomer_shift_mm_per_s": null, "quadrupole_splitting_mm_per_s": -1.59, "Vzz_1e21_V_per_m2": -15.0, "asymmetry": 0, "Vzz_axis": "along c"}, "Au3": {"isomer_shift_mm_per_s": null, "quadrupole_splitting_mm_per_s": -2.1, "Vzz_1e21_V_per_m2": -19.6, "asymmetry": 0.27, "Vzz_axis": "at right angles to c"}, "Au4": {"isomer_shift_mm_per_s": null, "quadrupole_splitting_mm_per_s": -2.58, "Vzz_1e21_V_per_m2": -24.3, "asymmetry": 0.11, "Vzz_axis": "at 30° to its shortest bond (to Au)"}}}, "structure": {"cell": {"a": 5.609, "c": 9.39}, "sites": [["Ca", "1a", 0, 0, 0], ["Ca", "1a", 0, 0, 0.3915], ["Ca", "1b", "1/3", "2/3", 0.5419], ["Au", "1c", "2/3", "1/3", 0.4546], ["Au", "1c", "2/3", "1/3", 0.9581], ["Au", "3d", 0.4973, 0.5027, 0.2157], ["Au", "3d", 0.8359, 0.1641, 0.6978], ["Bi", "1b", "1/3", "2/3", 0.9105]], "relaxed_in": "r²SCAN", "starting_structure": "a calculated one from the Alexandria database"}, "ground_state": {"method": "r²SCAN", "program": "dft", "energy_above_hull_meV_per_atom": 69, "magnetic_order": "none"}, "notes_on_the_results": {"notes": ["The parameters are for atoms at rest. Velocities are for the γ ray of 77.3 keV. The splitting has the sign of eQVzz, for the ground level's tabulated quadrupole moment Q of +547 mb (Stone, IAEA, INDC(NDS)-0833, 2021). A site's number counts its element's sites in the structure's order.", "At Au1 the isomer shift comes out as +2.37 mm/s.", "At Au2 the isomer shift comes out as +1.82 mm/s.", "At Au3 the isomer shift comes out as +2.01 mm/s.", "At Au4 the isomer shift comes out as +1.96 mm/s.", "By Löwdin's projections in the DFT code, Au1's d orbitals hold 9.73 electrons, and dxy + dx²−y² − (dxz + dyz)/2 − dz² is +0.02, with z along the axis of Vzz; Au3's d orbitals hold 9.70 electrons, and dxy + dx²−y² − (dxz + dyz)/2 − dz² is +0.02, with z along the axis of Vzz; Au4's d orbitals hold 9.71 electrons, and dxy + dx²−y² − (dxz + dyz)/2 − dz² is +0.02, with z along the axis of Vzz. These counts move charge from anions to cations, so they compare only between sites with like neighbours, and to about 0.03 electron. A positive imbalance makes Vzz more positive, but uneven p orbitals, which aren't counted, often outweigh it.", "The isomer shift is against a source in Pt, from the density at the nucleus by a straight line that is fitted to the measured shifts of 12 sites. It misses those by nearly a fifth of their range, so the shift isn't given as a value."]}, "run_times": {"this_property": ["r²SCAN single point with electric field gradients (12 atoms, 972 k-points): 2.2 min on 4 vCPUs (Intel Xeon).", "r²SCAN single point with electric field gradients on a coarser k-mesh as a check (12 atoms, 450 k-points): 1.8 min on 4 vCPUs (Intel Xeon).", "r²SCAN single point (12 atoms, 450 k-points): 61 s on 4 vCPUs (AMD EPYC).", "Together these used 20 vCPU-minutes."]}}